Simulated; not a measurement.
{"material": "amorphous In₇₀Ge₂₄Zr₆ oxide", "nominal_atomic_percent": {"Ge": 9.06, "In": 26.42, "O": 62.26, "Zr": 2.26}, "how_its_cells_were_made": "The learned potential PET-MAD-S 1.6 cooled 6 melts of about 98 atoms (starting temperature 3400 to 3900 K) at 75 to 85 K/ps, with its pressure corrected to DFT's, to 45% of their starting temperature, and then to 300 K in a few ps. VASP, in r²SCAN+rVV10 without spin, then relaxed each glass's atoms and volume at 0 K. Springs kept the hot anions from pairing. So fast a quench leaves more disorder than a real glass has, and the composition may really crystallise or unmix.", "cell": "Number 3 of 6. One cell's values scatter about the glass's.", "atoms_in_the_cell": {"Ge": 9, "In": 26, "O": 63, "Zr": 3}, "structure": {"method": "A learned potential's quench, last relaxed in r²SCAN+rVV10 by our DFT code.", "cubic_cell_side_angstrom": 11.023, "positions_angstrom": {"Ge": [[5.7, 0.94, 4.77], [10.3, 8.13, 6.35], [10.83, 0.36, 4.08], [6.03, 4.32, 9.04], [9.1, 1.19, 8.7], [3.72, 6.96, 5.46], [0.62, 9.82, 10.63], [9.66, 6.74, 0.74], [0.39, 3.27, 3.92]], "In": [[6.33, 1.4, 9.65], [9.18, 3.49, 0.22], [4.34, 3.86, 4.81], [2.15, 1.91, 6.22], [7.47, 3.06, 6.28], [7.32, 9.57, 6.85], [4.19, 3.77, 0.69], [0.4, 10.53, 7.35], [5.01, 8.84, 3.11], [10.32, 4.03, 7.31], [6.42, 6.39, 0.83], [8.85, 6.33, 8.68], [1.92, 8.9, 2.74], [3.1, 1.04, 3.14], [2.21, 5.88, 2.71], [3.97, 0.15, 0.25], [7.25, 6.4, 5.64], [10.26, 6.03, 3.8], [7.27, 0.81, 2.1], [7.12, 3.94, 3.17], [8.15, 9.53, 10.69], [1.57, 1.75, 9.52], [4.28, 10.85, 7.4], [2.98, 7.22, 10.96], [1.69, 7.63, 8.03], [2.91, 4.59, 7.98]], "O": [[9.54, 10.28, 4.08], [9.54, 7.56, 2.27], [10.08, 4.7, 9.42], [5.74, 3.33, 10.46], [3.66, 10.23, 2.16], [1.16, 3.22, 7.71], [10.8, 4.25, 5.24], [1.39, 8.61, 0.64], [9.43, 7.56, 4.99], [7.26, 1.97, 4.46], [1.83, 5.95, 9.28], [6.28, 4.43, 5.17], [6.1, 0.35, 0.42], [8.27, 5.5, 3.91], [3.58, 5.64, 4.23], [1.27, 10.83, 3.26], [4.79, 6.26, 10.62], [3.45, 7.54, 2.0], [5.25, 6.9, 6.25], [6.23, 0.47, 6.43], [2.07, 2.72, 4.19], [10.44, 1.93, 3.37], [8.47, 5.41, 0.91], [2.74, 3.45, 9.89], [8.44, 4.91, 6.92], [10.78, 0.83, 8.83], [6.1, 10.74, 3.53], [0.16, 2.84, 10.99], [1.87, 0.08, 10.72], [8.09, 10.0, 1.73], [0.43, 4.54, 2.73], [4.42, 0.71, 9.3], [7.08, 5.61, 9.56], [8.03, 2.68, 1.78], [0.69, 9.18, 8.99], [3.7, 3.21, 6.62], [5.59, 4.74, 2.0], [7.47, 7.5, 7.59], [3.53, 8.48, 4.59], [9.14, 2.15, 7.21], [0.22, 6.09, 0.68], [2.58, 5.08, 0.89], [0.98, 7.23, 3.62], [4.86, 2.2, 3.67], [10.59, 6.8, 7.48], [0.93, 8.78, 6.26], [3.87, 0.52, 5.3], [5.48, 9.25, 7.79], [10.07, 10.35, 0.0], [4.85, 5.31, 8.23], [9.46, 9.56, 6.97], [6.62, 7.76, 2.42], [3.43, 1.92, 1.28], [6.41, 2.91, 8.05], [2.54, 6.34, 6.61], [7.88, 10.89, 8.81], [0.37, 0.84, 5.69], [6.55, 8.23, 10.37], [2.27, 0.47, 7.73], [9.27, 7.66, 10.34], [3.52, 8.1, 9.08], [7.05, 8.59, 4.95], [8.35, 2.1, 9.99]], "Zr": [[8.28, 8.8, 3.35], [5.51, 7.41, 8.78], [0.98, 4.62, 10.58]]}}, "density": {"method": "The volume that VASP's r²SCAN+rVV10 gave after the learned potential's quench.", "known_error": "It was 4% from the measured density (root mean square) in 45 oxide glasses and dense films.", "g_per_cm3": 6.1}, "thermal_conductivity": {"method": "Calculated by the harmonic theory of Allen and Feldman, in r²SCAN+rVV10 without spin, by our plane-wave PAW DFT code. That relaxed the cell's atoms again at its volume, to 0.003 eV/Å, and found its force constants by perturbation theory, at 500 eV and Γ. They were interpolated to 4×4×4 wavevectors, with the long-ranged forces of the Born charges. A mode's diffusivity sums its couplings to the others by the heat flux, and we gave that sum's delta function a Gaussian's standard deviation of 1 meV, which is four spacings of the lower half of the modes. The modes have Bose–Einstein statistics, and the structure is frozen at every temperature. Anharmonicity, the long free paths of sound waves, any electrons' heat and a film's interfaces are left out.", "known_error": "It usually reads low, and it failed its check on films. For about 55 bulk oxide glasses at room temperature, it gave a median 0.8 of the measured value, and 0.65 to 1.1 for eight in ten. About a quarter of those were measured as diffusivities, which we multiplied by our own heat capacities. For 19 oxide and nitride films the median was 0.8 too, but that range was 0.5 to 1.6, and it predicted the changes between one laboratory's films no better than assuming none. In–Zn and In–Ga–Zn oxides read 0.45 to 0.75, and no oxide of Hf or Zr could be checked. Other temperatures are nearly unchecked, and the cold values can be much lower still, as Si₃N₄'s was at 100 K.", "at_300_k_w_per_m_k": 0.716, "along_x_y_and_z_at_300_k_w_per_m_k": [0.727, 0.741, 0.682], "by_temperature_w_per_m_k": {"100 K": 0.415, "150 K": 0.541, "200 K": 0.623, "250 K": 0.678, "300 K": 0.716, "400 K": 0.762, "500 K": 0.787, "600 K": 0.802}}, "dielectric_response": {"method": "Perturbation theory in r²SCAN+rVV10 by our DFT code, on a shifted 2×2×2 mesh, with the ions' part from the harmonic modes at Γ. One soft mode can dominate that part in a cell.", "known_error": "These weren't themselves checked against measurements. In 356 oxide cells both constants were a median 2% above those of a method in VASP, whose static constant erred by about 25% against measured oxides. That one was 1.6 to 1.8 times too high for five of nine films with much La or Zr, and only 0.4 to 0.6 of the four highest measured constants, those of Nb₂O₅, SrTa₂O₆, LaLuO₃ and a bismuth borate.", "electronic_dielectric_constant": 4.08, "static_dielectric_constant": 13.8, "mean_born_charges_e": {"Ge": 3.37, "In": 3.29, "O": -2.08, "Zr": 5.01}}, "run_times": ["r²SCAN+rVV10 relaxation, perturbation theory with a field and Allen–Feldman sums in our DFT code (101 atoms): 605 s on 16 vCPUs (AMD EPYC)."]}